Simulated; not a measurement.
{"formula": "CaIrGaAl", "space_group": "Cmc2_1", "property": "Bader charges", "method": {"name": "r²SCAN, with Bader's analysis of the density", "program": "our DFT code", "known_error": "In our tests on over 100 crystals, our DFT code's and VASP's mean charges of an element differed by 0.01 e in the median, and by about 0.3 e at most, in perchlorates, where our DFT code's match a calculation with all the electrons."}, "notes": ["A Bader charge is not an oxidation state: in a salt it's usually smaller, and in an alloy it also counts how the atoms share the space.", "Our own script averages the atoms' charges, and gives any maximum of the density on a bond between two like atoms of a non-metal or metalloid to those atoms.", "Electrons between the atoms, as in an electride, count as an atom's unless the density has a maximum there.", "The values leave out spin–orbit coupling."], "structure": {"cell": {"a": 4.149, "b": 10.595, "c": 7.177}, "sites": [["Ca", "4a", 0, 0.0581, 0], ["Ir", "4a", 0, 0.2158, 0.4958], ["Ga", "4a", 0, 0.3386, 0.1923], ["Al", "4a", 0, 0.3259, 0.8076]], "relaxed_in": "r²SCAN", "starting_structure": "a calculated one from the Open Quantum Materials Database"}, "values": {"mean_charges_e": {"Ca": 1.39, "Ir": -2.84, "Ga": -0.02, "Al": 1.47}, "mean_basin_volumes_Å3": {"Ca": 14.1, "Ir": 32.9, "Ga": 20.0, "Al": 11.9}}, "ground_state": {"method": "r²SCAN", "program": "our DFT code", "energy_above_hull_meV_per_atom": 71, "magnetic_order": "none"}, "run_times": {"this_property": ["Our DFT code, r²SCAN single point with Bader charges (8 atoms, 576 k-points): 30 s on 4 vCPUs (AMD EPYC)."]}}